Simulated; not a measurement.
{"formula": "AgCN", "space_group": "R3m", "property": "piezoelectric response", "method": {"name": "r²SCAN+rVV10, from the Berry phases and stresses of strained cells, the Born charges and the vibrations at Γ, at 0 K, with the response to a field in r²SCAN", "program": "dft", "known_error": "In our tests of r²SCAN on three crystals like wurtzite, d₃₃ was 2 to 20% from the measured one, and a soft crystal's coefficients, or those whose electrons' and atoms' parts largely cancel, can be much further off."}, "notes": ["The coefficients are the independent ones of one domain, in Voigt's notation, with x along a and y in the plane of a and b. e is for a held strain, and d for a free crystal. Both change sign in the inverted crystal.", "The remaining notes are on the crystal's structure and ground state.", "The gap in r²SCAN+rVV10 is typically 20 to 30% too narrow, by our tests."], "structure": {"cell": {"a": 5.757, "c": 5.248}, "sites": [["Ag", "3a", 0, 0, 0], ["C", "3a", 0, 0, 0.3851], ["N", "3a", 0, 0, 0.6063]], "relaxed_in": "r²SCAN+rVV10", "starting_structure": "a calculated one from the Materials Project"}, "values": {"largest_longitudinal_e_C_per_m2": null, "largest_longitudinal_d_pC_per_N": null, "largest_shear_d_pC_per_N": null, "size_of_hydrostatic_d_pC_per_N": null, "largest_longitudinal_g_mV_m_per_N": null, "largest_thickness_coupling_k2_percent": null, "largest_shear_thickness_coupling_k2_percent": null, "largest_clamped_film_e31f_C_per_m2": null, "largest_harvesting_figure_GPa": null, "e_C_per_m2": null, "d_pC_per_N": null}, "ground_state": {"method": "r²SCAN+rVV10", "program": "dft", "energy_above_hull_meV_per_atom": 507, "magnetic_order": "none"}, "notes_on_the_results": {"notes": ["No reliable coefficients were found. With the atoms free, the lowest eigenvalue of the elastic constants, which counts a shear's constant twice, is −2.6 GPa, so in this method the structure is mechanically unstable. The lowest eigenvalue belongs to a strain in the proportions ε₁ = 0.1, ε₂ = −0.1, ε₄ = 1, with x along a and y in the plane of a and b. What the strained cells gave in r²SCAN+rVV10 follows. Those numbers are for a cell that is held in this shape, and don't count as results. Elastic constants, with the atoms free and no field: C₁₁ = 22.3, C₁₂ = 10.0, C₁₃ = 20.2, C₃₃ = 423, C₄₄ = −1.1 and C₁₄ = −1.1 GPa. Piezoelectric stress coefficients, with x along a and y in the plane of a and b: e₁₅ = 0.01, e₂₂ = 0.03, e₃₁ = 0.02 and e₃₃ = 0.50 C/m²."]}, "run_times": {"this_property": ["r²SCAN+rVV10 finite-difference Γ-point phonons with their ground state (3 atoms, 6×6×6 k-mesh): 14 s on 4 vCPUs (AMD EPYC).", "r²SCAN DFPT permittivity and Born charges with their ground state (3 atoms, 6×6×6 k-mesh, further k-points of its own for the field's response): 5 s on 4 vCPUs (AMD EPYC).", "r²SCAN+rVV10 single point with Berry-phase polarisation, 5 runs (3 atoms, 7×7×7 k-mesh): 7 to 11 s each on 4 vCPUs (Intel Xeon), summing to 47 s.", "Together these used 4.4 vCPU-minutes."]}}